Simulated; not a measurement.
{"formula": "Ir2NiGa", "space_group": "Fm-3m", "property": "relaxed structure and formation energy", "method": {"name": "r²SCAN", "program": "our DFT code", "known_error": "On magnetic metals in our tests, it missed measured formation enthalpies by 0.08 eV per atom and volumes by 2% on average. Its competing phases and elements may have used any of our builds. Put on one zero, their energies agreed within 0.13 meV per atom in nine of ten, but about one magnetic run in fifty ended in another state."}, "notes": ["A learned potential took the relaxation's first steps, and DFT finished it. No distortion of lower symmetry was looked for, except any that an order of spins or orbitals brings, so the crystal may be unstable against one.", "The values with spin–orbit coupling rest on a further run, with no atom moved and the spins started along c. All the others leave it out. In our tests on six compounds, our DFT code and VASP differed by 0.01 eV per atom on average in the coupling's effect on the formation energy.", "The hull is built from a list of measured and predicted phases of these elements, in the same method. Most of those were relaxed by a learned potential and then loosely by DFT, which in a few left the potential's cell as it was.", "In our tests the cohesive energies of 22 transition metals missed by 0.4 eV per atom on average, and a compound carries its elements' errors in proportion.", "The states at the Fermi level are averaged over about 0.1 eV.", "The formation energy is relative to fcc Ir, ferromagnetic fcc Ni and α-Ga.", "Our list of phases has no other structure of this formula, so none was compared.", "r²SCAN can give a metal moments that are too large, or that the real one lacks, and can choose the wrong order."], "values": {"formation_energy_eV_per_atom": -0.212, "energy_above_hull_meV_per_atom": 31, "cohesive_energy_eV_per_atom": 5.65, "band_gap_eV": 0.0, "states_at_fermi_level_per_eV_per_atom": 0.74, "unenhanced_sommerfeld_coefficient_mJ_per_K2_per_mol_of_atoms": 1.74, "density_g_per_cm3": 16.11, "volume_Å3_per_atom": 13.22, "magnetic_order": "ferromagnetic", "kind_of_order_is_decided_in_this_method": true, "net_moment_μB_per_formula_unit": 1.96, "formation_energy_with_spin_orbit_eV_per_atom": -0.195, "band_gap_with_spin_orbit_eV": 0.0, "states_at_fermi_level_with_spin_orbit_per_eV_per_atom": 0.75, "dimensions_of_bonding": 3, "is_polar": false, "nearest_neighbours_Å": {"Ir–Ga": 2.58, "Ir–Ni": 2.58}, "neighbours": {"Ir": "4 Ni at 2.58 Å, 4 Ga at 2.58 Å and 6 Ir at 2.98 Å", "Ni": "8 Ir at 2.58 Å and 6 Ga at 2.98 Å", "Ga": "8 Ir at 2.58 Å and 6 Ni at 2.98 Å"}, "lowest_mixture_of_other_formulas": [{"formula": "NiIr6Ga5", "space_group": "Immm", "share_of_atoms": 0.429, "formation_energy_eV_per_atom": -0.382, "structure_is_from": "Alexandria"}, {"formula": "Ni3Ga", "space_group": "Pm-3m", "share_of_atoms": 0.286, "formation_energy_eV_per_atom": -0.278, "structure_is_from": "the Materials Project"}, {"formula": "Ir", "share_of_atoms": 0.286}], "energy_above_that_mixture_meV_per_atom": 31}, "structure": {"cell": {"a": 5.958}, "sites": [["Ir", "8c", 0.25, 0.25, 0.25], ["Ni", "4a", 0, 0, 0], ["Ga", "4b", 0.5, 0.5, 0.5]], "relaxed_in": "r²SCAN", "before_relaxation": {"source": "a calculated one from the Alexandria database", "space_group": "Fm-3m", "cell": {"a": 6.013}, "sites": [["Ir", "8c", 0.25, 0.25, 0.25], ["Ni", "4a", 0, 0, 0], ["Ga", "4b", 0.5, 0.5, 0.5]]}}, "notes_on_the_results": {"notes": ["The relaxed crystal is itself among the listed phases, one built by analogy with a form of Ir₂FeGa."]}, "run_times": {"relaxation_and_ground_state": ["The learned potential PET-OMat, first guess at the structure, which DFT may not use (4 atoms): 14 s on 4 vCPUs (AMD EPYC).", "Our DFT code, r²SCAN single point, 10 runs: from 6 s (4 atoms, 9×9×9 k-mesh, spin-polarised, light settings) to 29 s (8 atoms, 432 k-points, spin-polarised, light settings) on 4 vCPUs (Intel Xeon), summing to 2.5 min.", "Our DFT code, r²SCAN single point (8 atoms, 2,048 k-points, spin-polarised): 25 s on 16 vCPUs (Intel Xeon).", "Our DFT code, r²SCAN relaxation (4 atoms, 9×9×9 k-mesh, spin-polarised, 4 steps): 17 s on 4 vCPUs (Intel Xeon).", "Our DFT code, r²SCAN relaxation, 2 runs (spin-polarised): 9 s (4 atoms, 16×16×16 k-mesh, 4 steps) and 39 s (8 atoms, 2,048 k-points, 5 steps) on 16 vCPUs (Intel Xeon).", "Our DFT code, r²SCAN single point with band energies (4 atoms, 16×16×16 k-mesh, bands at 145 k-points, spin-polarised): 31 s on 4 vCPUs (Intel Xeon).", "Our DFT code, r²SCAN single point with density of states (4 atoms, 14×14×14 k-mesh, spin-polarised): 23 s on 4 vCPUs (Intel Xeon).", "Our DFT code, r²SCAN+SOC single point with density of states (4 atoms, 14×14×14 k-mesh): 34 s on 16 vCPUs (Intel Xeon).", "Together these used 44 vCPU-minutes."]}}